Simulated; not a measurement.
{"formula": "Sc2GaC", "space_group": "C2/c", "property": "Bader charges", "method": {"name": "r²SCAN, with Bader's analysis of the density", "program": "our DFT code", "known_error": "In our tests on over 100 crystals, our DFT code's and VASP's mean charges of an element differed by 0.01 e in the median, and by about 0.3 e at most, in perchlorates, where our DFT code's match a calculation with all the electrons."}, "notes": ["A Bader charge is not an oxidation state: in a salt it's usually smaller, and in an alloy it also counts how the atoms share the space.", "Our own script averages the atoms' charges, and gives any maximum of the density on a bond between two like atoms of a non-metal or metalloid to those atoms.", "Electrons between the atoms, as in an electride, count as an atom's unless the density has a maximum there."], "values": {"mean_charges_e": {"Sc": 1.65, "Ga": -1.08, "C": -2.21}, "mean_basin_volumes_Å3": {"Sc": 10.9, "Ga": 29.7, "C": 17.4}}, "structure": {"cell": {"a": 9.893, "b": 5.711, "c": 15.02, "beta": 102.67}, "sites": [["Sc", "8f", 0.0541, 0.0829, 0.9136], ["Sc", "8f", 0.1111, 0.4159, 0.0835], ["Sc", "8f", 0.2225, 0.417, 0.4165], ["Ga", "4e", 0, 0.5431, 0.25], ["Ga", "8f", 0.1866, 0.1033, 0.2501], ["C", "4c", 0.25, 0.25, 0], ["C", "8f", 0.0825, 0.2473, 0.5]], "relaxed_in": "r²SCAN", "starting_structure": "a calculated one from the Open Quantum Materials Database"}, "ground_state": {"method": "r²SCAN", "program": "our DFT code", "energy_above_hull_meV_per_atom": 70, "magnetic_order": "none"}, "run_times": {"this_property": ["Our DFT code, r²SCAN single point with Bader charges (24 atoms, 243 k-points): 24 s on 16 vCPUs (AMD EPYC)."]}}